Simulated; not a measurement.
{"formula": "CdZn4Se5", "space_group": "P3m1", "property": "infrared spectrum", "method": {"name": "r²SCAN, from the harmonic vibrations at Γ and the Born charges", "program": "dft", "known_error": "In our tests of r²SCAN on 200 measured infrared and Raman lines of 41 crystals, half of the frequencies were within 1.6% and nine in ten within 7%, soft ones worst, but no intensity was compared with a measurement."}, "notes": ["By symmetry, the optical modes are 19A1 + 19E, seen in both Raman and infrared spectra.", "Only a few kinds of bond are examined in naming a mode's motion, so it may also stretch others.", "The lines are at their harmonic, transverse frequencies. Stability away from Γ wasn't calculated. Intensities are areas, averaged over directions and for a mole of the formula as it's written. A relative one has the largest as 100. Brackets give the direction of the field that is absorbed. Only the main shares of the kinetic energy are given.", "The remaining notes are on the crystal's structure and ground state.", "The gap in r²SCAN is typically 20 to 30% too narrow, by our tests."], "caution": "Some of these results are doubtful; see the notes after them.", "structure": {"cell": {"a": 4.056, "c": 33.552}, "sites": [["Cd", "1a", 0, 0, 0], ["Cd", "1a", 0, 0, 0.2086], ["Zn", "1a", 0, 0, 0.4083], ["Zn", "1a", 0, 0, 0.6026], ["Zn", "1a", 0, 0, 0.7969], ["Zn", "1b", "1/3", "2/3", 0.1024], ["Zn", "1b", "1/3", "2/3", 0.3112], ["Zn", "1b", "1/3", "2/3", 0.5055], ["Zn", "1b", "1/3", "2/3", 0.6997], ["Zn", "1b", "1/3", "2/3", 0.8938], ["Se", "1a", 0, 0, 0.0787], ["Se", "1a", 0, 0, 0.2872], ["Se", "1a", 0, 0, 0.4816], ["Se", "1a", 0, 0, 0.6758], ["Se", "1a", 0, 0, 0.8701], ["Se", "1b", "1/3", "2/3", 0.1753], ["Se", "1b", "1/3", "2/3", 0.3844], ["Se", "1b", "1/3", "2/3", 0.5787], ["Se", "1b", "1/3", "2/3", 0.773], ["Se", "1b", "1/3", "2/3", 0.9667]], "relaxed_in": "r²SCAN", "starting_structure": "a calculated one from the Alexandria database"}, "values": {"infrared_active_lines": 38, "strongest_line_cm-1": 196, "its_intensity_km_per_mol": 696, "total_intensity_km_per_mol": 1680, "highest_polar_longitudinal_frequency_cm-1": 246, "lines": [{"frequency_cm-1": 19, "symmetry": "E (⊥ c)", "relative_intensity": 0, "raman_active": true, "kinetic_energy": "Se 50%, Zn 33%, Cd 17%"}, {"frequency_cm-1": 19, "symmetry": "E (⊥ c)", "relative_intensity": 0, "raman_active": true, "kinetic_energy": "Se 49%, Zn 31%, Cd 20%"}, {"frequency_cm-1": 31, "symmetry": "E (⊥ c)", "relative_intensity": 0, "raman_active": true, "kinetic_energy": "Se 45%, Cd 33%, Zn 22%"}, {"frequency_cm-1": 35, "symmetry": "E (⊥ c)", "relative_intensity": 0, "raman_active": true, "kinetic_energy": "Se 51%, Zn 41%"}, {"frequency_cm-1": 40, "symmetry": "E (⊥ c)", "relative_intensity": 0, "raman_active": true, "kinetic_energy": "Se 44%, Zn 30%, Cd 26%"}, {"frequency_cm-1": 43, "symmetry": "E (⊥ c)", "relative_intensity": 0, "raman_active": true, "kinetic_energy": "Se 50%, Zn 45%"}, {"frequency_cm-1": 46, "symmetry": "A1 (∥ c)", "relative_intensity": 0, "raman_active": true, "kinetic_energy": "Se 50%, Zn 32%, Cd 18%"}, {"frequency_cm-1": 47, "symmetry": "A1 (∥ c)", "relative_intensity": 0, "raman_active": true, "kinetic_energy": "Se 51%, Zn 36%"}, {"frequency_cm-1": 49, "symmetry": "E (⊥ c)", "relative_intensity": 0, "raman_active": true, "kinetic_energy": "Se 50%, Zn 49%"}, {"frequency_cm-1": 53, "symmetry": "E (⊥ c)", "relative_intensity": 0, "raman_active": true, "kinetic_energy": "Zn 51%, Se 49%"}, {"frequency_cm-1": 54, "symmetry": "E (⊥ c)", "relative_intensity": 0, "raman_active": true, "kinetic_energy": "Zn 52%, Se 48%"}, {"frequency_cm-1": 87, "symmetry": "A1 (∥ c)", "relative_intensity": 0, "raman_active": true, "kinetic_energy": "Se 44%, Cd 30%, Zn 26%"}, {"frequency_cm-1": 91, "symmetry": "A1 (∥ c)", "relative_intensity": 0, "raman_active": true, "kinetic_energy": "Se 52%, Zn 46%"}, {"frequency_cm-1": 124, "symmetry": "A1 (∥ c)", "relative_intensity": 0, "raman_active": true, "kinetic_energy": "Se 43%, Zn 38%, Cd 19%"}, {"frequency_cm-1": 128, "symmetry": "A1 (∥ c)", "relative_intensity": 0, "raman_active": true, "kinetic_energy": "Zn 47%, Se 47%"}, {"frequency_cm-1": 151, "symmetry": "A1 (∥ c)", "relative_intensity": 0, "raman_active": true, "kinetic_energy": "Zn 41%, Se 32%, Cd 27%"}, {"frequency_cm-1": 155, "symmetry": "A1 (∥ c)", "relative_intensity": 0, "raman_active": true, "kinetic_energy": "Zn 54%, Se 39%"}, {"frequency_cm-1": 166, "symmetry": "A1 (∥ c)", "relative_intensity": 0, "raman_active": true, "kinetic_energy": "Zn 60%, Se 32%"}, {"frequency_cm-1": 183, "symmetry": "E (⊥ c)", "relative_intensity": 0, "raman_active": true, "kinetic_energy": "Se 63%, Cd 37%", "motion": "stretches Cd–Se"}, {"frequency_cm-1": 183, "symmetry": "E (⊥ c)", "relative_intensity": 22, "raman_active": true, "kinetic_energy": "Se 63%, Cd 37%", "motion": "stretches Cd–Se"}, {"frequency_cm-1": 191, "symmetry": "E (⊥ c)", "relative_intensity": 3, "raman_active": true, "kinetic_energy": "Zn 51%, Se 49%", "motion": "stretches Zn–Se"}, {"frequency_cm-1": 192, "symmetry": "E (⊥ c)", "relative_intensity": 0, "raman_active": true, "kinetic_energy": "Se 52%, Zn 48%", "motion": "stretches Zn–Se"}, {"frequency_cm-1": 192, "symmetry": "E (⊥ c)", "relative_intensity": 0, "raman_active": true, "kinetic_energy": "Se 50%, Zn 50%", "motion": "stretches Zn–Se"}, {"frequency_cm-1": 193, "symmetry": "A1 (∥ c)", "relative_intensity": 51, "raman_active": true, "kinetic_energy": "Se 64%, Zn 19%, Cd 17%", "motion": "stretches Cd–Se and Zn–Se"}, {"frequency_cm-1": 193, "symmetry": "E (⊥ c)", "relative_intensity": 17, "raman_active": true, "kinetic_energy": "Zn 52%, Se 48%", "motion": "stretches Zn–Se"}, {"frequency_cm-1": 193, "symmetry": "E (⊥ c)", "relative_intensity": 0, "raman_active": true, "kinetic_energy": "Zn 51%, Se 49%", "motion": "stretches Zn–Se"}, {"frequency_cm-1": 194, "symmetry": "E (⊥ c)", "relative_intensity": 5, "raman_active": true, "kinetic_energy": "Zn 53%, Se 47%", "motion": "stretches Zn–Se"}, {"frequency_cm-1": 195, "symmetry": "E (⊥ c)", "relative_intensity": 7, "raman_active": true, "kinetic_energy": "Zn 53%, Se 47%", "motion": "stretches Zn–Se"}, {"frequency_cm-1": 196, "symmetry": "E (⊥ c)", "relative_intensity": 100, "raman_active": true, "kinetic_energy": "Zn 54%, Se 46%", "motion": "stretches Zn–Se"}, {"frequency_cm-1": 207, "symmetry": "A1 (∥ c)", "relative_intensity": 15, "raman_active": true, "kinetic_energy": "Se 65%, Zn 22%"}, {"frequency_cm-1": 209, "symmetry": "A1 (∥ c)", "relative_intensity": 19, "raman_active": true, "kinetic_energy": "Se 65%, Zn 23%"}, {"frequency_cm-1": 217, "symmetry": "A1 (∥ c)", "relative_intensity": 0, "raman_active": true, "kinetic_energy": "Se 61%, Zn 39%", "motion": "stretches Zn–Se"}, {"frequency_cm-1": 224, "symmetry": "A1 (∥ c)", "relative_intensity": 0, "raman_active": true, "kinetic_energy": "Se 56%, Zn 41%", "motion": "stretches Zn–Se"}, {"frequency_cm-1": 230, "symmetry": "A1 (∥ c)", "relative_intensity": 0, "raman_active": true, "kinetic_energy": "Se 52%, Zn 46%", "motion": "stretches Zn–Se"}, {"frequency_cm-1": 236, "symmetry": "A1 (∥ c)", "relative_intensity": 0, "raman_active": true, "kinetic_energy": "Se 50%, Zn 48%", "motion": "stretches Zn–Se"}, {"frequency_cm-1": 239, "symmetry": "A1 (∥ c)", "relative_intensity": 0, "raman_active": true, "kinetic_energy": "Se 50%, Zn 47%", "motion": "stretches Zn–Se"}, {"frequency_cm-1": 242, "symmetry": "A1 (∥ c)", "relative_intensity": 0, "raman_active": true, "kinetic_energy": "Zn 49%, Se 48%", "motion": "stretches Zn–Se"}, {"frequency_cm-1": 244, "symmetry": "A1 (∥ c)", "relative_intensity": 0, "raman_active": true, "kinetic_energy": "Zn 52%, Se 47%", "motion": "stretches Zn–Se"}]}, "ground_state": {"method": "r²SCAN", "program": "dft", "energy_above_hull_meV_per_atom": 20, "magnetic_order": "none"}, "notes_on_the_results": {"notes": ["The Born charges, as means over directions and each element's atoms, are 2.10 for Cd, 2.07 for Zn and −2.07 for Se.", "The lowest vibration at Γ, at 19 cm⁻¹, is too near zero to tell whether the crystal would distort.", "The remaining notes are on the crystal's structure and ground state.", "Another structure of this formula, one from the Materials Project in space group I-4m2, lies 11 meV per atom below the crystal."]}, "run_times": {"this_property": ["r²SCAN DFPT Γ-point phonons, permittivity and Born charges with their ground state (20 atoms, 64 k-points, 242-point k-mesh for the density and further k-points of its own for the field's response): 5.1 min on 16 vCPUs (Intel Xeon)."]}}